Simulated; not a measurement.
{"formula": "Mn3Fe2Ge3O12", "space_group": "Ia-3d", "property": "magnetic ordering temperature, exchange couplings and magnons", "method": {"name": "r²SCAN+U (U = 1.7 eV on Mn and 2.5 eV on Fe) fit to collinear orders' energies, with a classical Monte Carlo", "program": "The DFT code and UppASD 6.0.2", "known_error": "On oxides and fluorides with a U it was mostly too low, and came within a quarter of the measured ordering temperature for 7 of 9 in our first test but only 1 of 11 in a second, where it gave 0.1 to 2 times the measured one, and it was far too high for a ferromagnetic iodide."}, "notes": ["These values belong to the calculated collinear order, which may well not be the real one, and another order would have others.", "The couplings are from the energies of collinear orders, with the relaxed crystal held. 19 runs were made, in cells of up to 160 atoms. The k-meshes have 8 to 27 points.", "The model leaves out anisotropy, which can hold a collinear order against a small gain.", "The Curie–Weiss temperature is much rougher than an ordering temperature, and can have the wrong sign where couplings compete.", "A coupling's neighbours are the number of such pairs that an atom of its first site has, on average.", "With the same couplings, quantum spins S would have mean-field and Curie–Weiss temperatures (S + 1)/S times as large as these classical ones.", "With a U the couplings and magnons may still be too strong. Classical spins order too low, which can hide that in the temperature.", "The remaining notes are on the crystal's structure and ground state.", "In our tests on oxides, the gap in r²SCAN with a U missed measured ones by 0.5 eV on average, and was about as often too wide as too narrow.", "r²SCAN+U can choose the wrong magnetic order, or give one to a crystal that really has none."], "caution": "Some of these results are doubtful; see the notes after them.", "structure": {"cell": {"a": 12.104}, "sites": [["Mn", "24c", 0.125, 0, 0.25], ["Fe", "16a", 0, 0, 0], ["Ge", "24d", 0.375, 0, 0.25], ["O", "96h", 0.0304, 0.0544, 0.6539]], "relaxed_in": "r²SCAN+U (U = 1.7 eV on Mn and 2.5 eV on Fe)", "starting_structure": "a measured one from the Crystallography Open Database"}, "values": {"curie_temperature_K": null, "mean_field_temperature_K": null, "curie_weiss_temperature_K": -80, "model_keeps_the_order": false, "magnon_bandwidth_meV": null, "mean_spins_with_what_they_induce_μB": {"Mn": 5.0, "Fe": 5.0}, "chief_couplings": [{"pair": "Mn–Fe", "distance_Å": 3.38, "neighbours": 4, "spins": "opposed", "J_meV": -1.32}, {"pair": "Mn–Fe", "distance_Å": 5.46, "neighbours": 4, "spins": "opposed", "J_meV": -1.11}, {"pair": "Mn–Fe", "distance_Å": 6.93, "neighbours": 4, "spins": "opposed", "J_meV": -0.32}, {"pair": "Mn–Mn", "distance_Å": 3.71, "neighbours": 4, "spins": "parallel", "J_meV": -1.08}, {"pair": "Mn–Mn", "distance_Å": 5.66, "neighbours": 8, "spins": "parallel", "J_meV": -0.03}, {"pair": "Mn–Mn", "distance_Å": 6.05, "neighbours": 2, "spins": "parallel", "J_meV": 0.03}, {"pair": "Mn–Mn", "distance_Å": 6.77, "neighbours": 4, "spins": "parallel", "J_meV": -0.15}, {"pair": "Mn–Mn", "distance_Å": 6.77, "neighbours": 4, "spins": "parallel", "J_meV": -0.02}, {"pair": "Mn–Mn", "distance_Å": 7.1, "neighbours": 4, "spins": "parallel", "J_meV": -0.09}, {"pair": "Fe–Fe", "distance_Å": 5.24, "neighbours": 2, "spins": "parallel", "J_meV": -2.93}, {"pair": "Fe–Fe", "distance_Å": 5.24, "neighbours": 6, "spins": "parallel", "J_meV": -0.1}, {"pair": "Fe–Fe", "distance_Å": 6.05, "neighbours": 6, "spins": "parallel", "J_meV": -0.68}]}, "ground_state": {"method": "r²SCAN+U", "program": "dft", "energy_above_hull_meV_per_atom": 16, "magnetic_order": "ferrimagnetic"}, "notes_on_the_results": {"notes": ["They are fitted to E = −Σ J e·e over pairs of unit vectors, so a positive J favours parallel spins. There are 13 couplings, out to 7.1 Å, which take in those of longer bonds. Of the couplings, 1 is too small to tell from none, and taken as none. The fit misses the energies by 0.02 meV per spin, where those energies span 13 meV per spin.", "All of one atom's couplings add up to: Mn +5.44, Fe +5.96 meV. In such a sum each counts as positive where it favours this order. In the model, parallel spins lie 13 meV per spin above this order, with the structure held.", "Cooled in UppASD, the model ends in a spiral or canted state, 0.46 meV per spin below this order. That gain is 14.0% of the cooled state's energy. In that state the Mn–Fe pairs at 3.38 Å that are opposed in this order have a mean cosine of −0.04, and the Mn–Mn pairs at 3.71 Å that are parallel in this order have a mean cosine of −0.37.", "In a classical Monte Carlo (UppASD) the cooled state orders at 6.6 K, against 30 K in mean field. Since that state isn't the collinear order that was calculated, neither of its temperatures is given as a value. Many other orders have almost the same energy, and the order in which the simulated sample began may only be frozen in, so the Monte Carlo's figure is an upper bound. In a ferrimagnet the Curie–Weiss temperature describes only the susceptibility far above the transition, and says little about the transition itself."]}, "run_times": {"this_property": ["r²SCAN+U single point, 19 runs (spin-polarised): from 20 s (80 atoms, 3×3×3 k-mesh) to 2.6 min (160 atoms, 8 k-points) on 16 vCPUs (AMD EPYC), summing to 20 min.", "UppASD, classical Heisenberg Monte Carlo temperature scan with the model's ground state (20 spins and 356 couplings per cell, supercells of some thousands of spins): 31 s on 16 vCPUs (AMD EPYC).", "Together these used 5.5 vCPU-hours."]}}